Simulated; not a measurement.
{"formula": "Os", "space_group": "P6_3/mmc", "property": "relaxed structure and ground state", "method": {"name": "r²SCAN", "program": "dft", "spin_orbit_shift_from": {"band gap": "r²SCAN+SOC"}, "in_general": "The crystal is relaxed with density functional theory in a plane-wave PAW code, using r²SCAN, a meta-GGA functional, with spin. DFT starts from a learned potential's guess (PET-MAD or PET-OMat) where that lies near the starting structure, and from the starting structure too where the guess goes far. A few collinear magnetic orders are tried wherever a moment survives, and the relaxation keeps the starting symmetry unless such an order lowers it. All this is at 0 K, for perfectly ordered crystals, without zero-point energy, spin–orbit coupling, a Hubbard U or long-range dispersion forces."}, "structure": {"cell": {"a": 2.738, "c": 4.316}, "sites": [["Os", "2c", "1/3", "2/3", 0.25]], "relaxed_in": "r²SCAN", "starting_structure": "a measured one from the Crystallography Open Database", "before_relaxation": {"space_group": "P6_3/mmc", "cell": {"a": 2.734, "c": 4.32}, "sites": [["Os", "2c", "1/3", "2/3", 0.25]]}}, "values": {"volume_Å3_per_atom": 14.01, "density_g_per_cm3": 22.54, "formation_energy_eV_per_atom": 0.001, "cohesive_energy_eV_per_atom": 8.12, "band_gap_eV": 0.0, "formation_energy_with_spin_orbit_eV_per_atom": 0.0, "band_gap_with_spin_orbit_eV": 0.0, "magnetic_order": "none"}, "measured": ["Measured at an unlisted temperature: a = 2.734 Å and c = 4.320 Å (Zapiski Vserossijskogo Mineralogicheskogo Obshchestva 127, 41, 1998; COD 9017843). The relaxed volume is 0.2% larger."], "notes_on_the_results": {"notes": ["Relaxed Os: space group P6_3/mmc, 2 atoms in the primitive cell, 14.01 Å³ per atom, 22.54 g/cm³", "Neighbours: Os has 12 Os (6 at 2.68 and 6 at 2.74 Å) [anticuboctahedron].", "Formation energy: 0.001 eV per atom, from hcp Os (space group P6_3/mmc).", "Magnetism: no moments. No lower state came from starting with parallel spins.", "Band gap (r²SCAN): none, so it is a metal. The density of states at the Fermi level, averaged over about 0.1 eV, is 0.58 per eV per atom.", "In r²SCAN it is a metal with spin–orbit coupling and without it. The coupling raises the density of states at the Fermi level by 0.01 per eV per atom, to 0.59.", "In r²SCAN the coupling lowers the formation energy by 0.001 eV per atom, to 0.000."]}, "run_times": {"this_calculation": ["r²SCAN single point, 3 runs (2 atoms): from 4 s (2,250 k-points, light settings) to 16 s (2,250 k-points, spin-polarised, light settings) on 4 vCPUs (Intel Xeon), summing to 27 s.", "r²SCAN relaxation, 2 runs (2 atoms, 4 steps): 20 s (3,888 k-points) and 33 s (8,640 k-points) on 4 vCPUs (Intel Xeon).", "r²SCAN single point with band energies (2 atoms, 1,764 k-points, bands at 502 k-points): 11 s on 4 vCPUs (Intel Xeon).", "r²SCAN single point with density of states (2 atoms, 5,733 k-points): 8 s on 4 vCPUs (Intel Xeon Platinum 8488C).", "r²SCAN+SOC single point with density of states (2 atoms, 5,733 k-points): 6 s on one H100 GPU.", "Together these used 6.6 vCPU-minutes and 6 s of an H100."]}}